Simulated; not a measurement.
{"series": "Core levels after adsorption of MoO2Cl2 on bare Cu", "what_changes": "the face", "about": "These values are gathered from the members' own records, and the series may have further members that aren't given here. A pair of members is compared in the methods that have both. The methods disagree on it if two put it in opposite orders, each by more than any stated margin, and it's otherwise too close to tell if one is within that margin. Signs are counted likewise. A percentage is null where the mean size is within the margin. Agreement between methods doesn't show that they're right.", "quantities": [{"quantity": "Mo 3d5/2 binding energy from the Fermi level, in eV", "methods_and_checks": ["Plane-wave PAW DFT in VASP 6.6.1, as the difference of total energies with and without a core hole, corrected on a surface for the hole's periodic images. Each functional takes the same structure, which r²SCAN+rVV10 in our DFT code relaxed, mostly from a learned potential's proposal. Each element's binding energies are tied to one measured line, so the functionals' agreement on their size shows little, and it's their changes between members that test them. The runs have a frozen core, and on our test molecules r²SCAN's 2p shifts of Al, Si, P and S were on average 6 to 7% larger than all-electron PySCF's, by up to 0.6 eV, and some metals' were off by as large a share or more. A small shift whose initial- and final-state parts nearly cancel can be off by a larger one. A member with unlike atoms of an element gives the sort that its note names. Unless the quantity names an element, that atom can be of another element from one member to the next, as the one that binds comes first. Outside metals each face has its own zero, its vacuum level, so a change of binding energy between faces includes that of their potentials, and spectra wouldn't show it as it stands. Members can differ in their site and coverage, and their own records have the known errors."], "members": [{"member": "bare Cu(111)", "note": "3d5/2 of Mo in MoO2Cl2, bonded to 2 O and 2 Cl, and to 2 Cu of the surface; its own record has a doubt; its sort is unchecked against measurements", "r²SCAN": 229.57, "RPBE": 229.39, "PBEsol": 229.38}, {"member": "bare Cu(100)", "note": "3d5/2 of Mo in MoO2Cl2, bonded to 2 O and 2 Cl, and to Cu of the surface; its sort is unchecked against measurements", "r²SCAN": 229.68, "RPBE": 229.51, "PBEsol": 229.49}], "agreement": {"margin": 0.1, "all methods": {"on_each_member's_sign": {"agree": 2, "disagree": 0}, "on_each_pair's_order": {"agree": 1, "disagree": 0}}, "RPBE against r²SCAN": {"on_each_member's_sign": {"agree": 2, "disagree": 0}, "on_each_pair's_order": {"agree": 1, "disagree": 0}, "mean_difference": -0.175, "mean_absolute_difference_as_percent_of_the_mean_size": 0.1, "mean_absolute_difference_in_changes_between_members_as_percent_of_their_mean_size": 9.1}, "PBEsol against r²SCAN": {"on_each_member's_sign": {"agree": 2, "disagree": 0}, "on_each_pair's_order": {"agree": 1, "disagree": 0}, "mean_difference": -0.19, "mean_absolute_difference_as_percent_of_the_mean_size": 0.1, "mean_absolute_difference_in_changes_between_members_as_percent_of_their_mean_size": 0.0}}}, {"quantity": "shift from free MoO2Cl2's Mo bonded to 2 O and 2 Cl, in eV", "methods_and_checks": ["Plane-wave PAW DFT in VASP 6.6.1, as the difference of total energies with and without a core hole, corrected on a surface for the hole's periodic images. Each functional takes the same structure, which r²SCAN+rVV10 in our DFT code relaxed, mostly from a learned potential's proposal. Each element's binding energies are tied to one measured line, so the functionals' agreement on their size shows little, and it's their changes between members that test them. The runs have a frozen core, and on our test molecules r²SCAN's 2p shifts of Al, Si, P and S were on average 6 to 7% larger than all-electron PySCF's, by up to 0.6 eV, and some metals' were off by as large a share or more. A small shift whose initial- and final-state parts nearly cancel can be off by a larger one. A member with unlike atoms of an element gives the sort that its note names. Unless the quantity names an element, that atom can be of another element from one member to the next, as the one that binds comes first. Outside metals each face has its own zero, its vacuum level, so a change of binding energy between faces includes that of their potentials, and spectra wouldn't show it as it stands. Members can differ in their site and coverage, and their own records have the known errors."], "members": [{"member": "bare Cu(111)", "note": "3d5/2 of Mo in MoO2Cl2, bonded to 2 O and 2 Cl, and to 2 Cu of the surface; counted from free MoO2Cl2's Mo bonded to 2 O and 2 Cl; its own record has a doubt; its sort is unchecked against measurements", "r²SCAN": -5.19, "RPBE": -5.15, "PBEsol": -4.84}, {"member": "bare Cu(100)", "note": "3d5/2 of Mo in MoO2Cl2, bonded to 2 O and 2 Cl, and to Cu of the surface; counted from free MoO2Cl2's Mo bonded to 2 O and 2 Cl; its sort is unchecked against measurements", "r²SCAN": -5.34, "RPBE": -5.27, "PBEsol": -4.97}], "agreement": {"margin": 0.1, "all methods": {"on_each_member's_sign": {"agree": 2, "disagree": 0}, "on_each_pair's_order": {"agree": 1, "disagree": 0}}, "RPBE against r²SCAN": {"on_each_member's_sign": {"agree": 2, "disagree": 0}, "on_each_pair's_order": {"agree": 1, "disagree": 0}, "mean_difference": 0.055, "mean_absolute_difference_as_percent_of_the_mean_size": 1.0, "mean_absolute_difference_in_changes_between_members_as_percent_of_their_mean_size": 20.0}, "PBEsol against r²SCAN": {"on_each_member's_sign": {"agree": 2, "disagree": 0}, "on_each_pair's_order": {"agree": 1, "disagree": 0}, "mean_difference": 0.36, "mean_absolute_difference_as_percent_of_the_mean_size": 6.8, "mean_absolute_difference_in_changes_between_members_as_percent_of_their_mean_size": 13.3}}}, {"quantity": "Cl 2p3/2 binding energy from the Fermi level, in eV", "methods_and_checks": ["Plane-wave PAW DFT in VASP 6.6.1, as the difference of total energies with and without a core hole, corrected on a surface for the hole's periodic images. Each functional takes the same structure, which r²SCAN+rVV10 in our DFT code relaxed, mostly from a learned potential's proposal. Each element's binding energies are tied to one measured line, so the functionals' agreement on their size shows little, and it's their changes between members that test them. The runs have a frozen core, and on our test molecules r²SCAN's 2p shifts of Al, Si, P and S were on average 6 to 7% larger than all-electron PySCF's, by up to 0.6 eV, and some metals' were off by as large a share or more. A small shift whose initial- and final-state parts nearly cancel can be off by a larger one. A member with unlike atoms of an element gives the sort that its note names. Unless the quantity names an element, that atom can be of another element from one member to the next, as the one that binds comes first. Outside metals each face has its own zero, its vacuum level, so a change of binding energy between faces includes that of their potentials, and spectra wouldn't show it as it stands. Members can differ in their site and coverage, and their own records have the known errors."], "members": [{"member": "bare Cu(111)", "note": "2p3/2 of Cl in MoO2Cl2, bonded to Mo, and to 2 Cu of the surface; its own record has a doubt; its sort is unchecked against measurements", "r²SCAN": 198.18, "RPBE": 198.23, "PBEsol": 198.26}, {"member": "bare Cu(100)", "note": "2p3/2 of Cl in MoO2Cl2, bonded to Mo, and to 2 Cu of the surface; its sort is unchecked against measurements", "r²SCAN": 198.41, "RPBE": 198.45, "PBEsol": 198.47}], "agreement": {"margin": 0.1, "all methods": {"on_each_member's_sign": {"agree": 2, "disagree": 0}, "on_each_pair's_order": {"agree": 1, "disagree": 0}}, "RPBE against r²SCAN": {"on_each_member's_sign": {"agree": 2, "disagree": 0}, "on_each_pair's_order": {"agree": 1, "disagree": 0}, "mean_difference": 0.045, "mean_absolute_difference_as_percent_of_the_mean_size": 0.0, "mean_absolute_difference_in_changes_between_members_as_percent_of_their_mean_size": 4.3}, "PBEsol against r²SCAN": {"on_each_member's_sign": {"agree": 2, "disagree": 0}, "on_each_pair's_order": {"agree": 1, "disagree": 0}, "mean_difference": 0.07, "mean_absolute_difference_as_percent_of_the_mean_size": 0.0, "mean_absolute_difference_in_changes_between_members_as_percent_of_their_mean_size": 8.7}}}, {"quantity": "shift from free MoO2Cl2's Cl bonded to Mo, in eV", "methods_and_checks": ["Plane-wave PAW DFT in VASP 6.6.1, as the difference of total energies with and without a core hole, corrected on a surface for the hole's periodic images. Each functional takes the same structure, which r²SCAN+rVV10 in our DFT code relaxed, mostly from a learned potential's proposal. Each element's binding energies are tied to one measured line, so the functionals' agreement on their size shows little, and it's their changes between members that test them. The runs have a frozen core, and on our test molecules r²SCAN's 2p shifts of Al, Si, P and S were on average 6 to 7% larger than all-electron PySCF's, by up to 0.6 eV, and some metals' were off by as large a share or more. A small shift whose initial- and final-state parts nearly cancel can be off by a larger one. A member with unlike atoms of an element gives the sort that its note names. Unless the quantity names an element, that atom can be of another element from one member to the next, as the one that binds comes first. Outside metals each face has its own zero, its vacuum level, so a change of binding energy between faces includes that of their potentials, and spectra wouldn't show it as it stands. Members can differ in their site and coverage, and their own records have the known errors."], "members": [{"member": "bare Cu(111)", "note": "2p3/2 of Cl in MoO2Cl2, bonded to Mo, and to 2 Cu of the surface; counted from free MoO2Cl2's Cl bonded to Mo; its own record has a doubt; its sort is unchecked against measurements", "r²SCAN": -3.51, "RPBE": -3.58, "PBEsol": -3.39}, {"member": "bare Cu(100)", "note": "2p3/2 of Cl in MoO2Cl2, bonded to Mo, and to 2 Cu of the surface; counted from free MoO2Cl2's Cl bonded to Mo; its sort is unchecked against measurements", "r²SCAN": -3.55, "RPBE": -3.6, "PBEsol": -3.41}], "agreement": {"margin": 0.1, "all methods": {"on_each_member's_sign": {"agree": 2, "disagree": 0}, "on_each_pair's_order": {"agree": 0, "disagree": 0, "too_close_to_tell": 1}}, "RPBE against r²SCAN": {"on_each_member's_sign": {"agree": 2, "disagree": 0}, "on_each_pair's_order": {"agree": 0, "disagree": 0, "too_close_to_tell": 1}, "mean_difference": -0.06, "mean_absolute_difference_as_percent_of_the_mean_size": 1.7, "mean_absolute_difference_in_changes_between_members_as_percent_of_their_mean_size": null}, "PBEsol against r²SCAN": {"on_each_member's_sign": {"agree": 2, "disagree": 0}, "on_each_pair's_order": {"agree": 0, "disagree": 0, "too_close_to_tell": 1}, "mean_difference": 0.13, "mean_absolute_difference_as_percent_of_the_mean_size": 3.7, "mean_absolute_difference_in_changes_between_members_as_percent_of_their_mean_size": null}}}, {"quantity": "O 1s binding energy from the Fermi level, in eV", "methods_and_checks": ["Plane-wave PAW DFT in VASP 6.6.1, as the difference of total energies with and without a core hole, corrected on a surface for the hole's periodic images. Each functional takes the same structure, which r²SCAN+rVV10 in our DFT code relaxed, mostly from a learned potential's proposal. Each element's binding energies are tied to one measured line, so the functionals' agreement on their size shows little, and it's their changes between members that test them. The runs have a frozen core, and on our test molecules r²SCAN's 2p shifts of Al, Si, P and S were on average 6 to 7% larger than all-electron PySCF's, by up to 0.6 eV, and some metals' were off by as large a share or more. A small shift whose initial- and final-state parts nearly cancel can be off by a larger one. A member with unlike atoms of an element gives the sort that its note names. Unless the quantity names an element, that atom can be of another element from one member to the next, as the one that binds comes first. Outside metals each face has its own zero, its vacuum level, so a change of binding energy between faces includes that of their potentials, and spectra wouldn't show it as it stands. Members can differ in their site and coverage, and their own records have the known errors."], "members": [{"member": "bare Cu(111)", "note": "1s of O in MoO2Cl2, bonded to Mo, and to 2 Cu of the surface; its own record has a doubt; its sort is unchecked against measurements", "r²SCAN": 530.18, "RPBE": 530.21, "PBEsol": 530.41}, {"member": "bare Cu(100)", "note": "1s of O in MoO2Cl2, bonded to Mo, and to 2 Cu of the surface; its sort is unchecked against measurements", "r²SCAN": 530.52, "RPBE": 530.54, "PBEsol": 530.74}], "agreement": {"margin": 0.1, "all methods": {"on_each_member's_sign": {"agree": 2, "disagree": 0}, "on_each_pair's_order": {"agree": 1, "disagree": 0}}, "RPBE against r²SCAN": {"on_each_member's_sign": {"agree": 2, "disagree": 0}, "on_each_pair's_order": {"agree": 1, "disagree": 0}, "mean_difference": 0.025, "mean_absolute_difference_as_percent_of_the_mean_size": 0.0, "mean_absolute_difference_in_changes_between_members_as_percent_of_their_mean_size": 2.9}, "PBEsol against r²SCAN": {"on_each_member's_sign": {"agree": 2, "disagree": 0}, "on_each_pair's_order": {"agree": 1, "disagree": 0}, "mean_difference": 0.225, "mean_absolute_difference_as_percent_of_the_mean_size": 0.0, "mean_absolute_difference_in_changes_between_members_as_percent_of_their_mean_size": 2.9}}}, {"quantity": "shift from free MoO2Cl2's O bonded to Mo, in eV", "methods_and_checks": ["Plane-wave PAW DFT in VASP 6.6.1, as the difference of total energies with and without a core hole, corrected on a surface for the hole's periodic images. Each functional takes the same structure, which r²SCAN+rVV10 in our DFT code relaxed, mostly from a learned potential's proposal. Each element's binding energies are tied to one measured line, so the functionals' agreement on their size shows little, and it's their changes between members that test them. The runs have a frozen core, and on our test molecules r²SCAN's 2p shifts of Al, Si, P and S were on average 6 to 7% larger than all-electron PySCF's, by up to 0.6 eV, and some metals' were off by as large a share or more. A small shift whose initial- and final-state parts nearly cancel can be off by a larger one. A member with unlike atoms of an element gives the sort that its note names. Unless the quantity names an element, that atom can be of another element from one member to the next, as the one that binds comes first. Outside metals each face has its own zero, its vacuum level, so a change of binding energy between faces includes that of their potentials, and spectra wouldn't show it as it stands. Members can differ in their site and coverage, and their own records have the known errors."], "members": [{"member": "bare Cu(111)", "note": "1s of O in MoO2Cl2, bonded to Mo, and to 2 Cu of the surface; counted from free MoO2Cl2's O bonded to Mo; its own record has a doubt; its sort is unchecked against measurements", "r²SCAN": -3.36, "RPBE": -3.43, "PBEsol": -3.14}, {"member": "bare Cu(100)", "note": "1s of O in MoO2Cl2, bonded to Mo, and to 2 Cu of the surface; counted from free MoO2Cl2's O bonded to Mo; its sort is unchecked against measurements", "r²SCAN": -3.29, "RPBE": -3.33, "PBEsol": -3.04}], "agreement": {"margin": 0.1, "all methods": {"on_each_member's_sign": {"agree": 2, "disagree": 0}, "on_each_pair's_order": {"agree": 0, "disagree": 0, "too_close_to_tell": 1}}, "RPBE against r²SCAN": {"on_each_member's_sign": {"agree": 2, "disagree": 0}, "on_each_pair's_order": {"agree": 0, "disagree": 0, "too_close_to_tell": 1}, "mean_difference": -0.055, "mean_absolute_difference_as_percent_of_the_mean_size": 1.7, "mean_absolute_difference_in_changes_between_members_as_percent_of_their_mean_size": null}, "PBEsol against r²SCAN": {"on_each_member's_sign": {"agree": 2, "disagree": 0}, "on_each_pair's_order": {"agree": 0, "disagree": 0, "too_close_to_tell": 1}, "mean_difference": 0.235, "mean_absolute_difference_as_percent_of_the_mean_size": 7.1, "mean_absolute_difference_in_changes_between_members_as_percent_of_their_mean_size": null}}}, {"quantity": "shift from the substrate's own line, of a surface atom that the species has changed, in eV", "methods_and_checks": ["Plane-wave PAW DFT in VASP 6.6.1, as the difference of total energies with and without a core hole, corrected on a surface for the hole's periodic images. Each functional takes the same structure, which r²SCAN+rVV10 in our DFT code relaxed, mostly from a learned potential's proposal. Each element's binding energies are tied to one measured line, so the functionals' agreement on their size shows little, and it's their changes between members that test them. The runs have a frozen core, and on our test molecules r²SCAN's 2p shifts of Al, Si, P and S were on average 6 to 7% larger than all-electron PySCF's, by up to 0.6 eV, and some metals' were off by as large a share or more. A small shift whose initial- and final-state parts nearly cancel can be off by a larger one. A member with unlike atoms of an element gives the sort that its note names. Unless the quantity names an element, that atom can be of another element from one member to the next, as the one that binds comes first. Outside metals each face has its own zero, its vacuum level, so a change of binding energy between faces includes that of their potentials, and spectra wouldn't show it as it stands. Members can differ in their site and coverage, and their own records have the known errors."], "members": [{"member": "bare Cu(111)", "note": "2p3/2 of surface Cu bonded to 9 Cu, and to O of the species; its own record has a doubt; its sort is unchecked against measurements", "r²SCAN": -0.24, "RPBE": -0.25, "PBEsol": -0.25}, {"member": "bare Cu(100)", "note": "2p3/2 of surface Cu bonded to 8 Cu, and to O of the species; its sort is unchecked against measurements", "r²SCAN": -0.28, "RPBE": -0.28, "PBEsol": -0.28}], "agreement": {"margin": 0.1, "all methods": {"on_each_member's_sign": {"agree": 2, "disagree": 0}, "on_each_pair's_order": {"agree": 0, "disagree": 0, "too_close_to_tell": 1}}, "RPBE against r²SCAN": {"on_each_member's_sign": {"agree": 2, "disagree": 0}, "on_each_pair's_order": {"agree": 0, "disagree": 0, "too_close_to_tell": 1}, "mean_difference": -0.005, "mean_absolute_difference_as_percent_of_the_mean_size": 1.9, "mean_absolute_difference_in_changes_between_members_as_percent_of_their_mean_size": null}, "PBEsol against r²SCAN": {"on_each_member's_sign": {"agree": 2, "disagree": 0}, "on_each_pair's_order": {"agree": 0, "disagree": 0, "too_close_to_tell": 1}, "mean_difference": -0.005, "mean_absolute_difference_as_percent_of_the_mean_size": 1.9, "mean_absolute_difference_in_changes_between_members_as_percent_of_their_mean_size": null}}}]}